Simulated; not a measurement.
{"formula": "YInO3", "space_group": "P6_3cm", "property": "point defect", "of": {"defect": "Zr on Y's site", "site": ["Y", "2a", 0, 0, 0]}, "method": {"name": "r²SCAN supercell at one k-point, searched from several starting structures in PBEsol, corrected for its size, and set against HSE06's band edges, with the energies of the states that are stable or nearly so from a larger supercell of 210 atoms", "program": "VASP 6.6.1, with our DFT code for the band edges and the permittivity, and pydefect 0.10.1 for the correction", "known_error": "Twenty donors' levels were 0.15 eV from measured ones on average, but the seven deeper than 0.1 eV were 0.4 off and the worst 1.4; formation energies were 0.5 eV off for Schottky and Frenkel pairs, nearly all in halides, and a like calculation of neutral oxygen vacancies was 0.8 eV off; those tests had no larger supercell."}, "notes": ["Only the nearest neighbours are listed, so longer bonds may be left out. An element's sites are numbered in the order in which the structure lists them. HSE06 often makes so wide a gap too narrow, by a few tenths of an eV or, in the widest, by over 2 eV, so levels may lie further from one edge or both than is given, and one just inside the true gap may be missed. The edges' error also passes into the formation energies of charged states, and of those with a shallow or localised carrier.", "The remaining notes are on the crystal's structure and ground state.", "The gap in r²SCAN is typically 20 to 30% too narrow, by our tests."], "caution": "Some of these results are doubtful; see the notes after them.", "values": {"host_band_gap_eV": 3.57, "stable_charges": [1, 0], "transition_levels": [{"charges": "+1/0", "above_valence_band_eV": 3.53, "below_conduction_band_eV": 0.03, "kind": "shallow donor"}], "formation_energy_with_fermi_level_at_valence_band_top_eV": {"+1": -2.55, "0": 0.98}, "formation_energy_with_fermi_level_in_mid_gap_eV": -0.77, "growth_for_these_energies": {"favours_the_defect": "most", "chemical_potentials_from_elements_at_0_K_eV": {"Zr": -5.31, "Y": -5.08}, "in_equilibrium_with": ["solid In₂O₃ from the Materials Project", "solid Y₂O₃ from the Materials Project", "solid InO from Alexandria", "solid Y₄Zr₃O₁₂ from the Materials Project"]}}, "structure": {"cell": {"a": 6.288, "c": 12.27}, "sites": [["Y", "2a", 0, 0, 0], ["Y", "4b", "1/3", "2/3", 0.0356], ["In", "6c", 0.3334, 0, 0.2702], ["O", "2a", 0, 0, 0.3022], ["O", "4b", "1/3", "2/3", 0.2422], ["O", "6c", 0.3059, 0, 0.0991], ["O", "6c", 0.3622, 0, 0.4397]], "relaxed_in": "r²SCAN", "starting_structure": "a measured one from the Crystallography Open Database"}, "ground_state": {"method": "r²SCAN", "program": "our DFT code", "energy_above_hull_meV_per_atom": 4, "magnetic_order": "none"}, "notes_on_the_results": {"notes": ["Charges from +1 to −1 were calculated, in a supercell of 90 atoms whose images lie 10.9 Å apart. There, at one mean-value k-point, away from Γ, VASP relaxed 24 defect structures with PBEsol, and then, with r²SCAN, the best at each charge that the defect held. A relaxation stops, often at its first step in the second functional, once it is predicted to gain under 4 meV more in the first or 8 meV in the second, and that gain is counted. One that runs out of steps may have up to 50 meV left. The size correction (after Kumagai and Oba) uses a static permittivity of 12.5 to 12.7 by axis. Each of two sites of Y had its own search through the charges. The numbers here are for the site Y1, on which the defect costs least in r²SCAN, to within 0.05 eV, at a charge of +1.", "Aligned by the mean electrostatic potential, HSE06's valence-band top lies 0.69 eV below r²SCAN's, and its conduction-band bottom 0.24 eV above r²SCAN's, whose gap is 2.64 eV with the supercell's settings. Unless it is said below, a deep level stays put while those edges move, so its depth changes by that edge's shift.", "With r²SCAN, VASP also relaxed the states that are stable or nearly so in a larger supercell, of 210 atoms whose images lie 13.8 Å apart, and corrected them likewise. That changed their energies by −0.02 eV at +1. The results include those changes, while the structures and any other state's energy are the first cell's. Counting from the valence-band top, the first cell alone gave (+1/0) shallow, about 0.034 eV from the conduction-band bottom by a hydrogen-like model.", "The level (+1/0) is shallow: no deeper state of its electron was found by a search that began in PBEsol, and a hydrogen-like model with a calculated band mass of 0.4 free-electron masses binds it by roughly 0.034 eV.", "At a charge of +1, it has 7 O at 2.13 to 2.32 Å, where Y had 7 O at 2.28 to 2.43 Å.", "These energies put the crystal 4 meV per atom above its competing phases of other formulas, which is within the functional's error, so it is taken as level with them, which narrows the chemical potentials' range or fixes them.", "Where Zr has a partly filled d or f shell, its levels are less sure, since r²SCAN misplaces such a shell. At a charge of −1 the extra electrons spread widely from each of the search's usual starting structures that settled in PBEsol, whose conduction band lies too low. So four distorted starting structures were relaxed again at a k-point where that band lies 0.72 eV higher. None gave a settled structure with those electrons localised in the gap. A DX centre isn't ruled out.", "The levels on the other site are only for information, and are from r²SCAN's energies in the first supercell, counted from HSE06's valence-band top. On Y2 it costs 0.06 eV more in mid-gap, and has (+1/0) shallow, about 0.034 eV from the conduction-band bottom by a hydrogen-like model.", "O₂ is taken as no richer than at 1000 K and 1 bar, and all else is at 0 K. With the Fermi level less than 2.55 eV above the valence-band top its energy is below zero, so it would form until it had pushed the Fermi level back.", "The remaining notes are on the crystal's structure and ground state.", "Learned potentials relaxed some other structures of this formula and put them higher, and DFT didn't calculate them, so one may still be lower."]}, "run_times": {"this_property": ["Our DFT code, r²SCAN single point (30 atoms, 32 k-points): 22 s on 4 vCPUs (Intel Xeon 6975P-C).", "Our DFT code, HSE06 single point with band energies (30 atoms, 32 k-points, bands at 3 k-points): 97 s on 16 vCPUs (AMD EPYC).", "Our DFT code, r²SCAN single point with band energies (30 atoms, 75 k-points, bands at 4 k-points): 42 s on 4 vCPUs (Intel Xeon Platinum 8488C).", "Our DFT code, r²SCAN DFPT Γ-point phonons, permittivity and Born charges with their ground state (30 atoms, 75 k-points, further k-points of its own for the field's response): 14 min on 4 vCPUs (Intel Xeon Platinum 8375C).", "pydefect, finite-size charge corrections, 27 runs: 2 to 4 s each on 4 vCPUs, summing to 69 s.", "Its runs, timed or not, include those on the perfect crystal, and any on an element, but not those behind its hull of competing phases."]}}